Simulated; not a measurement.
{"formula": "LaPdGa", "space_group": "Pnma", "property": "surface energy and work function", "of": {"face": "(0 0 1)", "termination": "Ga, with Pd at 0.16 Å beneath it as cut"}, "method": {"name": "r²SCAN on a slab", "program": "our DFT code", "known_error": "In our r²SCAN tests, work functions were 0.2 eV too low on average and up to 0.7 (37 faces of 16 crystals), and five elements' mean surface energies within 21% of measurement; compounds' are untested."}, "notes": ["The surface stress is rough: in our test on one face of a metal, it went from 0.8 to 1.9 N/m with the mesh and the thickness.", "The cut breaks 11.8 La–Ga (3.12 to 3.39 Å), 11.8 Pd–Ga (2.70 Å), 5.9 La–La (3.79 Å) and 5.9 La–Pd (2.92 Å) bonds per nm², for the two new faces together.", "The slab is bare and stoichiometric. A learned potential (PET-OMat) chose its cut and starting positions, from which r²SCAN relaxed it. A reconstruction may have been missed, and no other thickness was tried."], "caution": "The crystal's structure or ground state is in some doubt; see the notes after the results.", "values": {"surface_energy_J_per_m2": 1.24, "work_function_eV": 3.84, "tensile_surface_stress_averaged_over_directions_N_per_m": 0.9, "outer_atoms_move_out_from_slab_middle_A": {"Ga": -0.13}}, "structure": {"cell": {"a": 7.289, "b": 4.642, "c": 7.707}, "sites": [["La", "4c", 0.0319, 0.25, 0.192], ["Pd", "4c", 0.2903, 0.25, 0.9023], ["Ga", "4c", 0.1638, 0.25, 0.5772]], "relaxed_in": "r²SCAN", "starting_structure": "a calculated one from the Open Quantum Materials Database", "slab": {"atoms": 24, "thickness_A": 15.4, "surface_cell": {"a": 4.64, "b": 7.29, "gamma": 90.0}}}, "ground_state": {"method": "r²SCAN", "program": "our DFT code", "energy_above_hull_meV_per_atom": 0, "magnetic_order": "none"}, "notes_on_the_results": {"notes": ["Another cut of this face gives 1.33 J/m².", "The remaining notes are on the crystal's structure and ground state.", "Only estimates put some other structures of this formula higher, so one may still be lower. They rest partly on a stored DFT result in ABINIT's r²SCAN, shifted by a fit to the scale of our DFT code's r²SCAN, and partly on a structure that a learned potential relaxed, and DFT didn't."]}, "run_times": {"this_property": ["The learned potential PET-OMat, first guess at the structure, which DFT may not use (12 atoms): 10 s on 4 vCPUs (AMD EPYC).", "The learned potential PET-OMat, screening and relaxations of candidate slabs, 3 runs (at most 112 atoms): from 49 s (1 face) to 4.2 min (13 faces) on 16 vCPUs (AMD EPYC), summing to 5.9 min.", "Our DFT code, r²SCAN relaxation in a fixed cell (24 atoms, 32 k-points, cell with vacuum, 6 steps): 2.4 min on 4 vCPUs (Intel Xeon 6975P-C).", "Our DFT code, r²SCAN single point, 3 runs: from 54 s (12 atoms, 864 k-points) to 4.7 min (24 atoms, 72 k-points, cell with vacuum) on 4 vCPUs, summing to 7.0 min.", "Our DFT code, r²SCAN relaxation in a fixed cell, 4 runs (24 atoms, 40 k-points, cell with vacuum): from 28 s (6 steps) to 46 s (5 steps) on 16 vCPUs, summing to 2.2 min.", "Our DFT code, r²SCAN single point, 5 runs: from 20 s (12 atoms, 864 k-points) to 1.9 min (24 atoms, 96 k-points, cell with vacuum) on 16 vCPUs, summing to 4.1 min.", "Together these used 3.9 vCPU-hours.", "These runs were for 5 cuts of its faces together."]}}